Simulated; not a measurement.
{"formula": "CsRb4H5", "space_group": "Immm", "property": "spin–orbit splittings at the band edges", "method": {"name": "r²SCAN with spin–orbit coupling", "program": "dft", "known_error": "In our tests on 11 semiconductors with no atom heavier than tellurium, r²SCAN's split-off energies were typically 5% under the measured ones (in Carrier and Wei, arXiv:cond-mat/0403409), while its gaps are usually too narrow, and its spin splittings have had only one test against measurement (Sakano et al., arXiv:1205.3005)."}, "notes": ["The bands, and so the gap, were made self-consistent with spin–orbit coupling, with no atom moved.", "The crystal has an inversion, which with time reversal keeps every level twofold, so no band's spins are split.", "Coordinates of k are in the reciprocal axes of the conventional cell.", "The remaining notes are on the crystal's structure and ground state.", "The gap in r²SCAN+rVV10 is typically 20 to 30% too narrow, by our tests."], "values": {"r²SCAN_gap_without_the_coupling_eV": 3.01, "r²SCAN_gap_with_the_coupling_eV": 3.01, "valence_top_at": "zone-boundary point k = (0, 0.5, 0.5)", "conduction_bottom_at": "zone-boundary point k = (0.5, 0.5, 0)", "valence_spin_splitting_meV": 0, "valence_spin_splitting_coefficient_α_eV_Å": 0, "conduction_spin_splitting_meV": 0, "conduction_spin_splitting_coefficient_α_eV_Å": 0}, "structure": {"cell": {"a": 4.243, "b": 6.037, "c": 21.309}, "sites": [["Cs", "2a", 0, 0, 0], ["Rb", "4i", 0, 0, 0.2026], ["Rb", "4i", 0, 0, 0.3986], ["H", "2d", 0.5, 0, 0.5], ["H", "4j", 0.5, 0, 0.1073], ["H", "4j", 0.5, 0, 0.3017]], "relaxed_in": "r²SCAN+rVV10", "starting_structure": "a calculated one from the Alexandria database"}, "ground_state": {"method": "r²SCAN+rVV10", "program": "dft", "energy_above_hull_meV_per_atom": 6, "magnetic_order": "none"}, "notes_on_the_results": {"notes": ["Without the coupling, neither edge is a threefold level that lies clear of the other bands, so no split-off energy is given."]}, "run_times": {"this_property": ["r²SCAN single point, 2 runs (10 atoms): 9 s (36 k-points) and 16 s (200 k-points) on 4 vCPUs (Intel Xeon).", "r²SCAN single point with band energies, 2 runs (10 atoms, 36 k-points): 11 s (bands at 61 k-points) and 12 s (bands at 30 k-points) on 4 vCPUs (Intel Xeon).", "r²SCAN+SOC single point with band energies (10 atoms, 36 k-points, with a search for the band edges over many further k-points): 9 s on 16 vCPUs (Intel Xeon).", "Together these used 5.6 vCPU-minutes."]}}